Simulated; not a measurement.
{"formula": "Sr3Ti2O7", "space_group": "I4/mmm", "property": "relaxed structure and ground state", "method": {"name": "RPBE", "program": "dft", "in_general": "The crystal is relaxed with density functional theory in a plane-wave PAW code, using RPBE, a GGA functional, with spin. DFT starts from a learned potential's guess (PET-MAD or PET-OMat) where that lies near the starting structure, and from the starting structure too where the guess goes far. A few collinear magnetic orders are tried wherever a moment survives, and the relaxation keeps the starting symmetry unless such an order lowers it. All this is at 0 K, for perfectly ordered crystals, without zero-point energy, spin–orbit coupling, a Hubbard U or long-range dispersion forces."}, "structure": {"cell": {"a": 3.972, "c": 20.662}, "sites": [["Sr", "2a", 0, 0, 0], ["Sr", "4e", 0, 0, 0.1841], ["Ti", "4e", 0, 0, 0.4022], ["O", "2b", 0, 0, 0.5], ["O", "4e", 0, 0, 0.3066], ["O", "8g", 0, 0.5, 0.0965]], "relaxed_in": "RPBE", "starting_structure": "a measured one from the Crystallography Open Database", "before_relaxation": {"space_group": "I4/mmm", "cell": {"a": 3.899, "c": 20.4}, "sites": [["Sr", "2a", 0, 0, 0], ["Sr", "4e", 0, 0, 0.185], ["Ti", "4e", 0, 0, 0.405], ["O", "2b", 0, 0, 0.5], ["O", "4e", 0, 0, 0.31], ["O", "8g", 0, 0.5, 0.095]]}}, "values": {"volume_Å3_per_atom": 13.58, "density_g_per_cm3": 4.79, "formation_energy_eV_per_atom": -2.897, "band_gap_eV": 1.89, "least_direct_gap_eV": 2.19, "magnetic_order": "none"}, "measured": ["Measured at an unlisted temperature: a = 3.899 Å and c = 20.400 Å (Roczniki Chemii 33, 239, 1959; COD 1530317). The relaxed volume is 5.1% larger. In the measured cell, the relaxed fractional coordinates put every atom within 0.07 Å of its measured place."], "notes_on_the_results": {"notes": ["Relaxed Sr₃Ti₂O₇: space group I4/mmm, 12 atoms in the primitive cell, 13.58 Å³ per atom, 4.79 g/cm³", "Neighbours: Sr1 has 12 O at 2.81 Å [SrO₁₂ cuboctahedron]. Sr2 has 9 O (1 at 2.53, 4 at 2.69 and 4 at 2.82 Å). Ti has 6 O (1 at 1.97, 4 at 1.99 and 1 at 2.02 Å) [TiO₆ octahedron]. O1 has 2 Ti at 2.02 Å (180° apart) and 4 Sr at 2.81 Å. O2 has 1 Ti at 1.97 Å and 5 Sr (1 at 2.53 and 4 at 2.82 Å). O3 has 2 Ti at 1.99 Å (178° apart) and 4 Sr (2 at 2.69 and 2 at 2.81 Å). The shortest Sr–Ti distance is 3.33 Å, Sr–Sr 3.80 Å and Ti–Ti 3.97 Å.", "Formation energy: −2.897 eV per atom, from fcc Sr (space group Fm-3m, ferromagnetic in RPBE, unlike the real metal), hcp Ti (space group P6_3/mmc) and O₂ molecules.", "Magnetism: no moments survive from a start with parallel spins.", "Band gap (RPBE): 1.89 eV, indirect, from the zone-boundary point k = (0.5, 0.5, 0) to Γ. The least direct gap is 2.19 eV, at Γ. Here k is in the reciprocal axes of the conventional cell."]}, "run_times": {"this_calculation": ["RPBE single point, 2 runs (12 atoms): 5 s (64 k-points, spin-polarised) and 8 s (256 k-points) on 4 vCPUs (AMD EPYC).", "RPBE relaxation (12 atoms, 64 k-points, 7 steps): 7 s on 4 vCPUs (Intel Xeon).", "RPBE single point with band energies, 2 runs (12 atoms, 64 k-points): 6 s (bands at 56 k-points) and 6 s (bands at 20 k-points) on 4 vCPUs.", "Together these used 2.1 vCPU-minutes."]}}